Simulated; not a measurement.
{"formula": "SrF2", "space_group": "Fm-3m", "property": "the cohesive energy, and the share of it that comes from correlation", "method": {"name": "AFQMC on cohesion, starting from the crystal as relaxed in r²SCAN", "program": "Our DFT code; VASP 6.6.1", "as_run": ["Our DFT code calculated the energy by auxiliary-field quantum Monte Carlo (AFQMC) for the structure that r²SCAN relaxed, in a supercell of 6 atoms at one k-point, with a basis made from PBEsol's orbitals. VASP carried it to the infinite crystal by the random-phase approximation (RPA) on Hartree–Fock orbitals."], "by_quantity": ["cohesive energy: AFQMC"], "in_general": "Auxiliary-field quantum Monte Carlo (AFQMC), without a constraint, in a supercell of up to 168 electrons, carried to the infinite crystal by Hartree–Fock and the random-phase approximation (RPA). It leaves out vibrations and spin–orbit coupling. Our DFT code does the random walk, with harder atomic datasets than a ground state's, at their own cutoff. VASP gives Hartree–Fock and the RPA. Our own scripts choose the supercells, extrapolate in the basis and the k-mesh, and add the parts.", "caveats": ["The error is judged from tests against measurements, the walk's noise and the supercell's shape."]}, "notes": ["Our DFT code calculated the energy by auxiliary-field quantum Monte Carlo (AFQMC) for the structure that r²SCAN relaxed, in a supercell of 6 atoms at one k-point, with a basis made from PBEsol's orbitals. VASP carried it to the infinite crystal by the random-phase approximation (RPA) on Hartree–Fock orbitals.", "The error is judged from tests against measurements, the walk's noise and the supercell's shape. Much of it cancels between two forms of one formula, whose corrections have differed by about 0.02 eV per atom in our runs. The walk had 143 orbitals, and was carried to a complete basis by walking with more for each electron in a cell of 3 atoms."], "caution": "Some of these results are doubtful; see the notes after them.", "values": {"cohesive_energy_by_AFQMC_in_eV_per_atom": 5.37, "correction_by_AFQMC_to_the_cohesive_energy_in_eV_per_atom": -0.05, "share_of_the_cohesive_energy_that_comes_from_correlation_in_%": 24}, "structure": {"cell": {"a": 5.791}, "sites": [["Sr", "4a", 0, 0, 0], ["F", "8c", 0.25, 0.25, 0.25]], "relaxed_in": "r²SCAN", "starting_structure": "a measured one from the Crystallography Open Database"}, "notes_on_the_results": {"notes": ["Cohesive energy by AFQMC: 5.37 ± 0.08 eV per atom, from free atoms that are calculated in the same way, without zero-point motion.", "r²SCAN itself gives 5.42 eV per atom, so the correction by AFQMC is −0.05 ± 0.08.", "That correction is no more than its error, so it doesn't settle whether the two methods disagree.", "On the same structure, Hartree–Fock gives 4.10 eV per atom, and with the RPA's correlation on its orbitals it gives 5.18. The walk adds 0.19 to that, since the RPA overstates the free atoms' correlation more than the crystal's. So correlation gives 24 ± 1% of the cohesive energy."], "on_the_method": {"uncertainty_of_the_calculation": {"cohesive energy": "0.08 eV per atom"}}}, "run_times": {"this_calculation": ["Our DFT code, PBEsol ground state (3 atoms, 80 k-points): 2 s on 4 vCPUs (Intel Xeon).", "Our DFT code, free-projection AFQMC energy with its PBEsol orbitals, 4 runs (1 k-point): from 88 s (3 atoms, 22 correlated electrons, 72 orbitals, statistical error of 1.1 meV per atom) to 8.6 min (3 atoms, 22 correlated electrons, 253 orbitals, statistical error of 1.7 meV per atom) on 16 vCPUs (Intel Xeon), summing to 18 min."]}}